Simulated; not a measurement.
{"material": "amorphous Co₉₀P₁₀", "nominal_atomic_percent": {"Co": 90.0, "P": 10.0}, "how_its_cells_were_made": "The learned potential PET-OMat-S 1.0 cooled 4 melts of about 100 atoms (starting temperature 1700 to 1900 K) at 21 to 170 K/ps, with its pressure corrected to DFT's, to 45% of their starting temperature, and then to 300 K in a few ps. VASP, in r²SCAN at one k-point, with collinear spin from a ferromagnetic start, then relaxed each glass's atoms and volume at 0 K. So fast a quench leaves more disorder than a real glass has, and the composition may really crystallise or unmix.", "cell": "Number 2 of 4. One cell's values scatter about the glass's.", "atoms_in_the_cell": {"Co": 90, "P": 10}, "structure": {"method": "A learned potential's quench, relaxed in r²SCAN by VASP.", "cubic_cell_side_angstrom": 10.305, "positions_angstrom": {"Co": [[8.14, 6.85, 3.66], [6.81, 1.49, 3.94], [5.47, 7.92, 3.96], [4.18, 5.52, 3.86], [1.15, 1.76, 3.72], [2.38, 1.07, 5.91], [2.62, 8.73, 0.13], [0.17, 1.8, 9.97], [2.1, 5.76, 2.55], [3.72, 9.53, 5.1], [8.36, 7.54, 0.23], [8.2, 5.34, 7.07], [3.03, 8.66, 7.57], [7.3, 4.32, 3.48], [6.37, 0.93, 8.08], [7.98, 1.6, 10.03], [1.65, 7.67, 5.88], [1.06, 9.96, 9.15], [3.9, 1.88, 8.19], [7.22, 7.6, 5.85], [9.74, 6.03, 9.21], [6.29, 5.71, 5.13], [9.56, 7.31, 6.71], [7.54, 9.32, 3.96], [5.73, 8.56, 7.65], [7.66, 7.38, 8.18], [10.04, 0.94, 5.67], [4.28, 6.83, 1.57], [9.41, 0.38, 3.46], [5.2, 3.3, 4.04], [10.21, 3.67, 8.25], [2.37, 3.66, 7.13], [2.96, 3.16, 4.91], [2.07, 5.31, 4.97], [9.15, 0.83, 8.16], [9.63, 2.02, 1.8], [5.03, 1.81, 5.87], [7.69, 1.31, 6.07], [9.32, 10.12, 0.34], [0.7, 3.23, 5.61], [8.17, 9.49, 6.79], [0.68, 4.07, 3.26], [5.96, 7.43, 9.91], [0.28, 6.72, 4.1], [2.94, 7.49, 3.96], [0.26, 8.2, 0.3], [0.95, 0.03, 1.73], [3.6, 0.38, 1.33], [4.52, 9.81, 9.29], [9.13, 5.03, 4.94], [2.97, 6.11, 7.14], [7.19, 9.48, 9.56], [6.92, 3.55, 5.74], [0.62, 9.5, 6.9], [1.7, 5.2, 8.87], [1.08, 1.63, 7.71], [10.01, 6.24, 1.74], [1.79, 6.56, 0.38], [0.67, 4.25, 0.61], [4.49, 7.34, 5.95], [5.33, 4.32, 1.76], [1.26, 9.73, 4.38], [4.05, 2.62, 0.35], [7.38, 5.34, 9.29], [3.57, 1.27, 3.71], [4.48, 4.52, 6.09], [8.76, 3.77, 10.29], [7.77, 3.05, 8.13], [5.69, 6.07, 7.62], [9.32, 8.54, 2.39], [6.79, 8.12, 1.93], [5.87, 0.91, 0.45], [6.02, 9.83, 5.6], [1.4, 8.0, 2.29], [3.15, 3.66, 2.67], [7.64, 0.22, 1.86], [1.8, 2.27, 1.47], [6.15, 3.23, 9.87], [9.42, 8.74, 8.63], [7.57, 5.62, 1.33], [4.12, 4.37, 8.62], [0.57, 5.49, 6.77], [1.19, 7.53, 8.4], [3.74, 6.97, 9.21], [3.14, 4.75, 0.55], [5.38, 10.06, 2.95], [2.11, 3.04, 9.4], [7.22, 2.69, 1.76], [8.98, 2.67, 4.13], [9.55, 8.69, 4.92]], "P": [[9.03, 3.12, 6.41], [2.92, 9.51, 2.97], [9.06, 4.18, 2.21], [5.25, 5.38, 10.18], [2.68, 0.91, 9.78], [5.06, 2.02, 2.22], [4.35, 0.07, 7.08], [4.96, 8.94, 0.95], [5.65, 3.17, 7.56], [6.09, 6.09, 2.86]]}}, "density": {"method": "The volume that VASP's r²SCAN gave after the learned potential's quench.", "known_error": "Against 31 measured amorphous metals it was 3% high on average, and its root-mean-square error in a change was 9%.", "g_per_cm3": 8.52}}